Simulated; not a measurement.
{"title": "The residual resistivity of Rh (fcc) with C between the sites, 5.8 for each 100 of all its sites", "composition, at.%": {"Rh": 94.5, "C": 5.5}, "the perfect crystal": "Rh (fcc), Fm-3m (225)", "series": ["The residual resistivity of Rh (fcc) with C between the sites", "The residual resistivity of Rh (fcc) with defects, about 6 for each 100 of all the crystal's sites", "The residual resistivity of conductors with C between the sites, about 6 for each 100 of all the crystal's sites"], "method": "The Kubo–Greenwood formula, summed by our own script on the levels and velocities of plane-wave PAW DFT in VASP 6.6.1, in r²SCAN, PBEsol and LDA, all on structures that PBEsol relaxed at 520 eV on 2×2×2 k-points. Each method has one self-consistent run on each cell, on 8 other inequivalent k-points, at 400 eV, with a Gaussian smearing of 0.1 eV and the PBE PAW datasets C and Rh. The runs have no spin, and no moments were tried. A periodic cell conducts perfectly by itself, so each one's conductivity, as a mean over directions, was summed with an added scattering rate η of 0.1 to 0.5 eV (a Lorentzian's half width), and fitted to 1/(ρ + aη) + cη. The result is the cells' mean ρ, and the extrapolation is our own. The atoms are at rest, so it leaves out phonons, as well as grain boundaries, surfaces, spin–orbit coupling and localisation beyond the cell.", "structures found by": "Three supercells of different shapes each had 208 Rh sites. In each, 12 C atoms were put at random, but at least 2.45 Å apart, on images of one place. That place is the lowest that the learned potential PET-MAD found for a lone one, by relaxing it from 3 holes and points between neighbours. Each cell was shaken and relaxed on PET-MAD, and PBEsol then relaxed its atoms and its cell. The disorder is frozen in, and wasn't annealed. We didn't calculate whether the crystal would hold so much, or would hold it in this form, so a real film may instead have other defects, clusters or a second phase.", "our tests": "We compared about 680 of our results with about 3 defects for each 100 sites, in PBEsol, with the dilute limit by another method and program, which they needn't match exactly. In hosts with ample carriers, about 530 defects with no spin gave a median of 0.99 times that limit, with four fifths between 0.78 and 1.22 times, and all between 0.3 and 2.5. Another 70 weak scatterers, whose limit is under 5 µΩ·cm, gave 0.8 to 2.3 times, and 34 that were run with spin 0.2 to 1.9. In semimetals and other hosts with few carriers, 46 gave 0.1 to 3.3 times. That leaves out the cases that we call unresolved and ten whose guests lay in another place, and no larger amount was compared. The functionals share these errors, so their spread is no bound on them.", "lab check": "This method narrowly passed its lab check on crystals. r²SCAN (or PBEsol, for three with moments) was off by a factor of 1.32 on average, where our limit for passing is 1.35, against the measured residual resistivities of 21 crystals with 2 to 26% of vacancies or solutes. It gave 0.6 to 1.3 times the measured value, but 3.5 times for one nitride whose perfect crystal is unstable. It put in the right order all ten pairs that differ only in amount, and whose measured values differ by over 20%. None had interstitials or exchanged atoms, and none was of NiAl, TiN, Ru, Mo, Rh or Ir.", "results": {"r²SCAN": {"the residual resistivity, in µΩ·cm": 9.0, "the same from each cell alone, µΩ·cm": [8.7, 8.9, 9.3], "the same from η of 0.2 to 0.6 eV, µΩ·cm": 9.6, "the same for the perfect crystal, which should give zero, µΩ·cm": 0.3, "states at the Fermi level, per eV and atom": 1.3, "the perfect crystal's states there": 1.1}, "PBEsol": {"the residual resistivity, in µΩ·cm": 9.3, "the same from each cell alone, µΩ·cm": [9.1, 9.2, 9.6], "the same from η of 0.2 to 0.6 eV, µΩ·cm": 9.9, "the same for the perfect crystal, which should give zero, µΩ·cm": 0.3, "states at the Fermi level, per eV and atom": 1.3, "the perfect crystal's states there": 1.2}, "LDA": {"the residual resistivity, in µΩ·cm": 9.3, "the same from each cell alone, µΩ·cm": [9.1, 9.2, 9.6], "the same from η of 0.2 to 0.6 eV, µΩ·cm": 9.9, "the same for the perfect crystal, which should give zero, µΩ·cm": 0.3, "states at the Fermi level, per eV and atom": 1.3, "the perfect crystal's states there": 1.2}}, "the methods' range, as % of their mean": 3, "the resistivity over the number of defects for each 100 of all the sites, µΩ·cm": {"r²SCAN": 1.6, "PBEsol": 1.6, "LDA": 1.6}, "each element's rough share of the states at the Fermi level within the atoms' spheres, in r²SCAN, %": {"Rh": 100, "C": 0}, "the relaxed cells, in PBEsol": {"density, g/cm³": 12.4, "the perfect crystal's density, g/cm³": 12.7, "swelling over the perfect crystal with as many sites, % by volume (unsure by 0.5 points or more)": 3.4, "a guest's mean number of host atoms within 1.25 times its distance from the second nearest": {"Rh": 6.0}, "the largest principal strain of any cell against the perfect crystal, at equal volumes, % (unsure by up to 2 points)": 0.1, "rms move of the atoms from their sites, Å": 0.07, "shortest and typical distance from an atom of the first element to the nearest of the second, Å": {"C–C": [2.83, 3.57], "C–Rh": [1.93, 1.97], "Rh–Rh": [2.56, 2.63]}}, "the first cell": {"vectors, Å": [[3.819, -9.541, 9.544], [3.813, -7.639, -11.457], [13.356, 5.726, 0.006]], "atoms, Å": [["C", 11.45, -5.81, 0.05], ["C", 11.46, 0.01, 1.93], ["C", 7.7, -1.84, 3.83], ["C", 17.17, -5.72, -5.71], ["C", 11.45, -11.47, 1.9], ["C", 11.44, -3.76, -1.99], ["C", 5.66, -3.85, 3.82], ["C", 3.88, -7.65, 1.84], ["C", 9.57, -7.66, 3.82], ["C", 3.8, -1.9, -0.02], ["C", 11.44, -3.79, -9.53], ["C", 15.21, -1.94, 3.9], ["Rh", 17.17, -3.78, -9.54], ["Rh", 17.18, -5.68, -7.7], ["Rh", 17.15, -7.72, -5.66], ["Rh", 15.27, -11.44, -3.79], ["Rh", 17.17, -9.55, -3.78], ["Rh", 19.1, -7.66, -3.75], ["Rh", 15.27, -13.35, -2.0], ["Rh", 17.21, -11.42, -1.92], ["Rh", 19.09, -9.54, -1.89], ["Rh", 11.44, -5.78, -9.56], ["Rh", 13.44, -3.79, -9.55], ["Rh", 15.27, -1.88, -9.54], ["Rh", 9.47, -9.46, -7.62], ["Rh", 11.45, -7.51, -7.61], ["Rh", 13.37, -5.7, -7.59], ["Rh", 15.24, -3.77, -7.65], ["Rh", 9.51, -11.47, -5.62], ["Rh", 11.46, -9.53, -5.62], ["Rh", 13.37, -7.62, -5.68], ["Rh", 15.18, -5.7, -5.71], ["Rh", 17.17, -3.71, -5.72], ["Rh", 9.53, -13.38, -3.79], ["Rh", 11.45, -11.47, -3.8], ["Rh", 13.36, -9.55, -3.81], ["Rh", 15.25, -7.67, -3.78], ["Rh", 17.17, -5.73, -3.71], ["Rh", 9.52, -15.27, -1.9], ["Rh", 11.43, -13.37, -1.92], ["Rh", 13.34, -11.43, -1.93], ["Rh", 15.28, -9.55, -1.91], ["Rh", 17.18, -7.65, -1.89], ["Rh", 15.28, -11.34, 0.0], ["Rh", 17.2, -9.53, 0.01], ["Rh", 19.07, -7.64, 0.01], ["Rh", 5.68, -7.59, -9.52], ["Rh", 7.61, -5.73, -9.55], ["Rh", 9.45, -3.84, -9.57], ["Rh", 5.73, -9.48, -7.65], ["Rh", 7.61, -7.6, -7.63], ["Rh", 9.51, -5.74, -7.6], ["Rh", 11.45, -3.81, -7.53], ["Rh", 13.38, -1.86, -7.61], ["Rh", 15.26, 0.02, -7.63], ["Rh", 5.81, -11.44, -5.68], ["Rh", 7.6, -9.49, -5.69], ["Rh", 9.51, -7.62, -5.69], ["Rh", 11.45, -5.74, -5.7], ["Rh", 13.39, -3.78, -5.72], ["Rh", 15.27, -1.88, -5.73], ["Rh", 7.62, -11.45, -3.78], ["Rh", 9.52, -9.54, -3.81], ["Rh", 11.44, -7.64, -3.82], ["Rh", 13.39, -5.75, -3.82], ["Rh", 15.25, -3.78, -3.81], ["Rh", 7.63, -13.37, -1.9], ["Rh", 9.52, -11.46, -1.92], ["Rh", 11.44, -9.55, -1.94], ["Rh", 13.38, -7.67, -1.93], ["Rh", 15.26, -5.75, -1.92], ["Rh", 17.17, -3.82, -1.91], ["Rh", 7.62, -15.26, 0.0], ["Rh", 9.51, -13.39, -0.03], ["Rh", 11.44, -11.45, -0.1], ["Rh", 13.39, -9.52, -0.03], ["Rh", 15.29, -7.65, 0.01], ["Rh", 17.17, -5.74, -0.02], ["Rh", 13.44, -11.42, 1.94], ["Rh", 15.29, -9.52, 1.92], ["Rh", 17.18, -7.63, 1.91], ["Rh", 3.8, -7.61, -7.64], ["Rh", 5.69, -5.72, -7.63], ["Rh", 7.61, -3.92, -7.63], ["Rh", 5.72, -7.62, -5.72], ["Rh", 7.61, -5.73, -5.71], ["Rh", 9.53, -3.85, -5.71], ["Rh", 11.46, -1.87, -5.72], ["Rh", 13.37, 0.02, -5.73], ["Rh", 5.74, -9.52, -3.79], ["Rh", 7.61, -7.64, -3.82], ["Rh", 9.5, -5.76, -3.84], ["Rh", 11.46, -3.8, -3.95], ["Rh", 13.39, -1.86, -3.86], ["Rh", 15.27, 0.01, -3.84], ["Rh", 5.73, -11.47, -1.9], ["Rh", 7.62, -9.56, -1.92], ["Rh", 9.5, -7.67, -1.95], ["Rh", 11.44, -5.8, -1.98], ["Rh", 13.45, -3.8, -1.94], ["Rh", 15.27, -1.89, -1.93], ["Rh", 7.62, -11.48, -0.02], ["Rh", 9.49, -9.56, -0.04], ["Rh", 11.45, -7.77, -0.01], ["Rh", 13.46, -5.77, 0.01], ["Rh", 15.26, -3.85, -0.03], ["Rh", 7.62, -13.38, 1.9], ["Rh", 9.44, -11.48, 1.89], ["Rh", 11.47, -9.48, 1.91], ["Rh", 13.41, -7.67, 1.94], ["Rh", 15.27, -5.74, 1.91], ["Rh", 17.2, -3.94, 1.89], ["Rh", 13.4, -9.52, 3.85], ["Rh", 15.28, -7.62, 3.83], ["Rh", 17.19, -5.74, 3.83], ["Rh", 3.81, -5.73, -5.74], ["Rh", 5.69, -3.85, -5.71], ["Rh", 7.63, -1.92, -5.64], ["Rh", 3.82, -7.63, -3.82], ["Rh", 5.71, -5.73, -3.83], ["Rh", 7.62, -3.84, -3.84], ["Rh", 9.53, -1.88, -3.85], ["Rh", 11.47, 0.02, -3.83], ["Rh", 13.36, 1.91, -3.83], ["Rh", 5.73, -7.64, -1.93], ["Rh", 7.62, -5.75, -1.95], ["Rh", 9.44, -3.8, -1.95], ["Rh", 11.45, -1.79, -1.95], ["Rh", 13.37, 0.02, -1.94], ["Rh", 5.74, -9.59, -0.04], ["Rh", 7.61, -7.67, -0.04], ["Rh", 9.44, -5.75, -0.02], ["Rh", 11.45, -3.77, 0.03], ["Rh", 13.41, -1.91, -0.03], ["Rh", 15.23, 0.03, -0.07], ["Rh", 5.73, -11.48, 1.9], ["Rh", 7.6, -9.61, 1.87], ["Rh", 9.49, -7.69, 1.83], ["Rh", 11.48, -5.74, 2.01], ["Rh", 13.38, -3.84, 1.91], ["Rh", 15.21, -1.93, 1.85], ["Rh", 7.61, -11.48, 3.82], ["Rh", 9.51, -9.64, 3.84], ["Rh", 11.57, -7.65, 3.85], ["Rh", 13.38, -5.73, 3.85], ["Rh", 15.27, -3.94, 3.85], ["Rh", 13.38, -7.62, 5.75], ["Rh", 15.27, -5.74, 5.75], ["Rh", 17.2, -3.87, 5.77], ["Rh", 15.26, 1.9, -5.73], ["Rh", 3.81, -3.84, -3.83], ["Rh", 5.72, -1.92, -3.81], ["Rh", 7.66, -0.01, -3.79], ["Rh", 3.82, -5.71, -1.95], ["Rh", 5.75, -3.85, -1.95], ["Rh", 7.63, -1.9, -1.94], ["Rh", 9.53, 0.01, -1.92], ["Rh", 11.46, 1.93, -1.92], ["Rh", 13.36, 3.82, -1.91], ["Rh", 3.83, -7.64, -0.14], ["Rh", 5.76, -5.72, -0.06], ["Rh", 7.63, -3.82, -0.02], ["Rh", 9.5, -1.9, -0.02], ["Rh", 11.46, 0.02, -0.09], ["Rh", 13.37, 1.94, -0.04], ["Rh", 5.84, -7.66, 1.88], ["Rh", 7.63, -5.73, 1.86], ["Rh", 9.53, -3.83, 1.89], ["Rh", 11.46, -2.0, 1.9], ["Rh", 13.43, 0.03, 1.88], ["Rh", 5.75, -9.6, 3.84], ["Rh", 7.56, -7.67, 3.84], ["Rh", 9.55, -5.66, 3.84], ["Rh", 11.47, -3.86, 3.85], ["Rh", 13.25, -1.94, 3.87], ["Rh", 15.25, 0.06, 3.84], ["Rh", 5.72, -11.48, 5.72], ["Rh", 7.61, -9.57, 5.76], ["Rh", 9.55, -7.63, 5.83], ["Rh", 11.48, -5.71, 5.78], ["Rh", 13.35, -3.85, 5.78], ["Rh", 15.27, -1.93, 5.88], ["Rh", 11.47, -7.63, 7.63], ["Rh", 13.38, -5.72, 7.65], ["Rh", 15.28, -3.84, 7.66], ["Rh", 1.88, -3.83, -1.96], ["Rh", 3.81, -1.92, -2.01], ["Rh", 5.74, 0.01, -1.94], ["Rh", 3.81, -3.9, -0.05], ["Rh", 5.8, -1.89, -0.03], ["Rh", 7.63, 0.04, -0.03], ["Rh", 9.55, 1.93, -0.06], ["Rh", 11.46, 3.83, -0.01], ["Rh", 3.8, -5.66, 1.86], ["Rh", 5.73, -3.84, 1.82], ["Rh", 7.64, -1.89, 1.82], ["Rh", 9.48, 0.04, 1.88], ["Rh", 11.45, 2.01, 1.91], ["Rh", 3.88, -7.67, 3.89], ["Rh", 5.74, -5.82, 3.85], ["Rh", 7.69, -3.88, 3.84], ["Rh", 9.65, -1.94, 3.86], ["Rh", 11.43, 0.0, 3.92], ["Rh", 5.73, -7.65, 5.77], ["Rh", 7.63, -5.73, 5.81], ["Rh", 9.57, -3.86, 5.79], ["Rh", 11.44, -1.93, 5.79], ["Rh", 5.7, -9.52, 7.62], ["Rh", 7.61, -7.64, 7.63], ["Rh", 9.54, -5.72, 7.66], ["Rh", 1.81, -1.89, -0.01], ["Rh", 3.8, 0.1, -0.01], ["Rh", 5.7, 1.9, -0.04], ["Rh", 1.88, -3.8, 1.9], ["Rh", 3.78, -1.86, 1.97], ["Rh", 5.71, 0.07, 1.9], ["Rh", 3.7, -3.8, 3.83], ["Rh", 3.81, -5.74, 5.81], ["Rh", 3.83, -7.65, 7.66], ["Rh", 7.63, -17.16, -1.91]]}, "run_times": ["relaxations with the learned potential PET-MAD, and not DFT, 5 runs (59 to 220 atoms): 27 to 50 s each on 4 vCPUs (AMD EPYC).", "PBEsol relaxation, in VASP, 4 runs (208 to 220 atoms): 2,397 to 6,534 s each on 32 vCPUs (AMD EPYC).", "r²SCAN single point with optical matrix elements, in VASP, 6 runs (208 to 220 atoms): 2,450 to 7,972 s each on 32 vCPUs (AMD EPYC, Intel Xeon).", "PBEsol single point with optical matrix elements, in VASP, 6 runs (208 to 220 atoms): 1,592 to 5,203 s each on 32 vCPUs (AMD EPYC, Intel Xeon).", "LDA single point with optical matrix elements, in VASP, 6 runs (208 to 220 atoms): 1,404 to 6,122 s each on 32 vCPUs (AMD EPYC, Intel Xeon)."]}